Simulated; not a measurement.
{"formula": "Na4UO2(CO3)3", "space_group": "Cc", "property": "elastic stiffness", "method": {"name": "r²SCAN, from the stresses under strains of about 1% with the atoms relaxed, at 0 K", "program": "dft", "known_error": "In our tests of r²SCAN on semiconductors and insulators without moments, the bulk modulus was typically 6% from the measured one (167 crystals), and the shear modulus 4%, mostly too high (57)."}, "notes": ["The constants are the independent ones, in Voigt's notation, with x along a and y in the plane of a and b.", "The first three moduli are a polycrystal's, as Hill's means of Reuss's and Voigt's bounds, and they give the sound speeds and the Debye temperature. The hydrostatic bulk modulus is a single crystal's, in the limit of zero pressure. The minimum conductivity is Cahill's estimate of what vibrations alone would carry in the same solid fully disordered, at high temperature, and isn't the crystal's.", "An elastically stable crystal can still have unstable vibrations.", "The values leave out spin–orbit coupling.", "The remaining notes are on the crystal's structure and ground state.", "Where empty 5f levels set the gap, that in r²SCAN can be far narrower than a hybrid functional's, and we haven't tested it against measurement.", "With spin–orbit coupling a gap in r²SCAN is usually too narrow, so it needn't be nearer the real one than the gap without."], "values": {"bulk_modulus_GPa": 43.8, "shear_modulus_GPa": 21.5, "young_modulus_GPa": 55.5, "poisson_ratio": 0.29, "elastically_stable": true, "elastic_constants_GPa": {"C11": 98.0, "C12": 37.6, "C13": 20.0, "C22": 101, "C23": 19.1, "C33": 65.1, "C44": 11.2, "C55": 13.6, "C66": 32.8, "C15": -3.6, "C25": -3.9, "C35": -6.2, "C46": 0.4}, "density_g_per_cm3": 3.78, "hydrostatic_bulk_modulus_GPa": 41.3, "bulk_modulus_bounds_GPa": [41.3, 46.4], "shear_modulus_bounds_GPa": [19.0, 24.0], "universal_anisotropy_index": 1.4, "bulk_over_shear_modulus": 2.04, "young_moduli_along_x_y_z_GPa": [81.2, 84.4, 57.5], "linear_compressibilities_along_x_y_z_per_TPa": [5.74, 5.69, 12.8], "longitudinal_sound_speed_km_per_s": 4.38, "transverse_sound_speed_km_per_s": 2.39, "mean_sound_speed_km_per_s": 2.66, "debye_temperature_K": 341, "minimum_lattice_thermal_conductivity_W_per_m_K": 0.94}, "measured": ["Measured on Na4(UO2)(CO3)3 (čejkaite): density 3.766 g/cm³ (X-ray density).", "Measured on Na4(UO2)(CO3)3 (čejkaite): density 3.67 g/cm³."], "structure": {"cell": {"a": 9.26, "b": 16.042, "c": 6.42, "beta": 92.13}, "sites": [["Na", "4a", 0, 0.0039, 0], ["Na", "4a", 0.0886, 0.2186, 0.7919], ["Na", "4a", 0.1312, 0.4364, 0.7944], ["Na", "4a", 0.285, 0.1518, 0.2121], ["U", "4a", 0.0022, 0.3338, 0.2567], ["C", "4a", 0.2942, 0.036, 0.7953], ["C", "4a", 0.3011, 0.3729, 0.2201], ["C", "4a", 0.41, 0.3357, 0.7376], ["O", "4a", 0.0418, 0.1878, 0.2004], ["O", "4a", 0.1981, 0.4283, 0.1948], ["O", "4a", 0.2, 0.0199, 0.2931], ["O", "4a", 0.2548, 0.2973, 0.243], ["O", "4a", 0.2646, 0.1145, 0.8297], ["O", "4a", 0.3239, 0.2748, 0.7812], ["O", "4a", 0.3717, 0.4105, 0.7323], ["O", "4a", 0.4323, 0.3918, 0.2236], ["O", "4a", 0.4293, 0.0218, 0.7613], ["O", "4a", 0.4738, 0.1639, 0.473], ["O", "4a", 0.5304, 0.1679, 0.0407]], "relaxed_in": "r²SCAN", "starting_structure": "a measured one from the Crystallography Open Database"}, "ground_state": {"method": "r²SCAN", "program": "dft", "energy_above_hull_meV_per_atom": 0, "magnetic_order": "none"}, "run_times": {"this_property": ["r²SCAN relaxation in a fixed cell for the elastic constants, 9 runs (38 atoms, 45 k-points): from 24 s (5 steps) to 1.9 min (6 steps) on 16 vCPUs, summing to 8.6 min."]}}